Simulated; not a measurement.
{"formula": "Sr2CuO3", "space_group": "Immm", "property": "electric field gradients and quadrupole couplings", "method": {"name": "r²SCAN", "program": "dft", "known_error": "In our tests on 74 crystals, none a known magnet or with a U, 83 quadrupole couplings lay typically 10% from the measured ones, but small ones can be far off, and in four salts with nearly degenerate d orbitals Fe's Mössbauer splittings were mostly 1.6 to 3 times too large."}, "notes": ["The gradients are for atoms at rest. Vzz is the tensor's principal value of largest size. A coupling is the size of eQVzz/h, for the isotope's tabulated quadrupole moment Q (Stone, IAEA, INDC(NDS)-0833, 2021). A site's number counts its element's sites in the structure's order.", "The gradients are those of the magnetic state, whose order, uneven filling of the orbitals or slight distortion can give a site a gradient or an asymmetry that the structure's symmetry forbids. Where it makes a site's atoms differ, the largest is given. An NQR line leaves out the hyperfine field of that order, which would split it.", "The remaining notes are on the crystal's structure and ground state.", "r²SCAN can choose the wrong magnetic order, or give one to a crystal that really has none."], "caution": "The crystal's structure or ground state is in some doubt; see the notes after the results.", "values": {"sites": {"Sr": {"Vzz_1e21_V_per_m2": -1.61, "asymmetry": 0.34, "isotope": "87Sr", "quadrupole_coupling_size_MHz": 11.9, "highest_NQR_line_MHz": 1.96}, "Cu": {"Vzz_1e21_V_per_m2": -2.05, "asymmetry": 0.79, "Vzz_axis": "along c (towards a neighbouring O)", "isotope": "63Cu", "quadrupole_coupling_size_MHz": 10.9, "highest_NQR_line_MHz": 5.97}, "O1": {"Vzz_1e21_V_per_m2": 12.0, "asymmetry": 0.53, "isotope": "17O", "quadrupole_coupling_size_MHz": 7.42, "highest_NQR_line_MHz": 2.12}, "O2": {"Vzz_1e21_V_per_m2": 6.66, "asymmetry": 0.39, "isotope": "17O", "quadrupole_coupling_size_MHz": 4.12, "highest_NQR_line_MHz": 1.2}}}, "structure": {"cell": {"a": 3.51, "b": 3.915, "c": 12.639}, "sites": [["Sr", "4i", 0, 0, 0.3528], ["Cu", "2a", 0, 0, 0], ["O", "2d", 0.5, 0, 0.5], ["O", "4i", 0, 0, 0.1544]], "relaxed_in": "r²SCAN", "starting_structure": "a measured one from the Crystallography Open Database"}, "ground_state": {"method": "r²SCAN", "program": "dft", "energy_above_hull_meV_per_atom": 0, "magnetic_order": "antiferromagnetic"}, "notes_on_the_results": {"notes": ["By Löwdin's projections, Cu's d orbitals hold 9.36 electrons, and dxy + dx²−y² − (dxz + dyz)/2 − dz² is +0.22, with z along the axis of Vzz. These counts move charge from anions to cations, so they compare only between sites with like neighbours, and to about 0.03 electron. A positive imbalance makes Vzz more positive, but uneven p orbitals, which aren't counted, often outweigh it.", "The remaining notes are on the crystal's structure and ground state.", "Without a U, the gap in r²SCAN of a compound with moments on an open d shell can be several times too narrow."]}, "run_times": {"this_property": ["r²SCAN single point with electric field gradients (12 atoms, 240 k-points, spin-polarised): 33 s on 16 vCPUs (AMD EPYC).", "r²SCAN single point (12 atoms, 240 k-points, spin-polarised): 40 s on 16 vCPUs (AMD EPYC).", "Together these used 19 vCPU-minutes."]}}